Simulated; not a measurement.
{"formula": "C17H15BrN2O2", "space_group": "P-1", "property": "Bader charges", "method": {"name": "r²SCAN+rVV10, with Bader's analysis of the density", "program": "our DFT code", "known_error": "In our tests on over 100 crystals, our DFT code's and VASP's mean charges of an element differed by 0.01 e in the median, and by about 0.3 e at most, in perchlorates, where our DFT code's match a calculation with all the electrons."}, "notes": ["Sites are numbered by element in the order of the structure's list, and are given only where an element's atoms differ by 0.05 e or more.", "A Bader charge is not an oxidation state: in a salt it's usually smaller, and in an alloy it also counts how the atoms share the space.", "Our own script averages the atoms' charges, and gives any maximum of the density on a bond between two like atoms of a non-metal or metalloid to those atoms.", "The remaining notes are on the crystal's structure and ground state.", "In a crystal of molecules, the gap in r²SCAN+rVV10 was typically 35 to 45% narrower than by G₀W₀ in our tests."], "structure": {"cell": {"a": 5.641, "b": 10.525, "c": 13.668, "alpha": 69.24, "beta": 78.22, "gamma": 87.04}, "sites": [["C", "2i", -0.0182, 0.1311, 0.1043], ["C", "2i", 0.0362, 0.9478, 0.7076], ["C", "2i", 0.1435, 0.8803, 0.7941], ["C", "2i", 0.1494, 0.5179, 0.2607], ["C", "2i", 0.1728, 0.42, 0.213], ["C", "2i", 0.1898, 0.9935, 0.278], ["C", "2i", 0.2087, 0.0753, 0.088], ["C", "2i", 0.2544, 0.3172, 0.5532], ["C", "2i", 0.2999, 0.937, 0.3739], ["C", "2i", 0.3111, 0.0048, 0.1755], ["C", "2i", 0.346, 0.603, 0.2458], ["C", "2i", 0.3902, 0.4074, 0.1479], ["C", "2i", 0.388, 0.7057, 0.585], ["C", "2i", 0.4146, 0.5065, 0.8686], ["C", "2i", 0.4504, 0.7195, 0.3476], ["C", "2i", 0.4359, 0.2222, 0.5184], ["C", "2i", 0.4352, 0.4099, 0.8197], ["H", "2i", -0.0221, 0.5313, 0.3082], ["H", "2i", 0.0186, 0.3548, 0.2255], ["H", "2i", 0.1255, 0.9545, 0.6277], ["H", "2i", 0.0869, 0.2662, 0.605], ["H", "2i", 0.2159, 0.4044, 0.4864], ["H", "2i", 0.2363, 0.7704, 0.5968], ["H", "2i", 0.3188, 0.8344, 0.7831], ["H", "2i", 0.2451, 0.514, 0.9204], ["H", "2i", 0.3047, 0.0877, 0.0079], ["H", "2i", 0.3194, 0.6113, 0.5838], ["H", "2i", 0.2826, 0.3433, 0.8329], ["H", "2i", 0.3505, 0.1348, 0.5139], ["H", "2i", 0.4062, 0.3332, 0.1086], ["H", "2i", 0.4883, 0.9614, 0.1634], ["H", "2i", 0.4802, 0.6801, 0.6521], ["O", "2i", 0.2734, 0.9946, 0.4389], ["O", "2i", 0.3779, 0.3684, 0.6157], ["N", "2i", 0.3102, 0.7052, 0.2905], ["N", "2i", 0.441, 0.8229, 0.3898], ["Br", "2i", 0.1575, 0.7719, 0.0154]], "relaxed_in": "r²SCAN+rVV10", "starting_structure": "a measured one from the Crystallography Open Database"}, "values": {"mean_charges_e": {"C": 0.24, "H": 0.06, "O": -1.16, "N": -1.32, "Br": -0.06}, "charges_of_unlike_sites_e": {"C1": -0.12, "C2": -0.02, "C3": 0.0, "C4": -0.05, "C5": -0.04, "C6": -0.01, "C7": 0.03, "C8": 0.4, "C9": 1.47, "C10": 0.0, "C11": 0.39, "C12": -0.05, "C13": -0.03, "C14": -0.04, "C15": 1.83, "C16": 0.34, "C17": -0.04, "H1": 0.06, "H2": 0.05, "H3": 0.11, "H4": 0.08, "H5": 0.06, "H6": 0.03, "H7": 0.08, "H8": 0.05, "H9": 0.07, "H10": 0.02, "H11": 0.06, "H12": 0.12, "H13": 0.05, "H14": 0.06, "H15": 0.05, "O1": -1.2, "O2": -1.12, "N1": -1.36, "N2": -1.28}, "mean_basin_volumes_Å3": {"C": 9.9, "H": 6.5, "O": 15.6, "N": 13.7, "Br": 35.5}}, "ground_state": {"method": "r²SCAN+rVV10", "program": "our DFT code", "energy_above_hull_meV_per_atom": 244, "magnetic_order": "none"}, "notes_on_the_results": {"notes": ["The basins leave out 3% of the cell, where the density is under 0.001 electrons per bohr³.", "The remaining notes are on the crystal's structure and ground state.", "Its volume ends 7% smaller than in the measured structure from which it began. The calculation leaves out thermal and zero-point expansion."]}, "run_times": {"this_property": ["Our DFT code, r²SCAN+rVV10 single point with Bader charges (74 atoms, 72 k-points): 50 s on 16 vCPUs (AMD EPYC)."]}}